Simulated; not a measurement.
{"property": "capture of carriers at a defect's level", "host": "bixbyite Y₂O₃", "formula": "Y2O3", "space_group": "Ia-3", "defect": "Mn on a site of Y", "symbol": "Mn_Y", "level": "(0/-1)", "lies_on": "site 1 of Y's 2 kinds (6 O at a mean 2.28 Å in the crystal)", "series": ["Capture at the levels of Mn_Y in bixbyite Y₂O₃", "Capture at the (0/-1) level of Mn_Y in bixbyite Y₂O₃, alone and with a neighbouring defect", "Capture at the (0/-1) level of defects on a site of Y in bixbyite Y₂O₃", "Capture at the (0/-1) level of Mn on a cation's site, in several hosts"], "method": "Every value is calculated by DFT, and not measured, in our plane-wave PAW DFT code. Each is under its method's name: the screened hybrid HSE06; DD-r²SCAN, which is r²SCAN with a share of 1/ε∞ = 0.267 of unscreened exact exchange; the middle-range hybrid HISS; or plain r²SCAN, whose gap is too narrow. The cell has 160 sites, on r²SCAN's lattice, with one mean-value k-point and smooth cutoffs centred on 510 eV (HSE06 and HISS) and 540 eV (DD-r²SCAN and r²SCAN). Each charge's start came from a search of many sites, shapes and spins in r²SCAN and HSE06. HSE06 relaxed those starts. To find two states that a downhill path joins, one charge's structure is then given the other charge and relaxed. Each method relaxed both states at those spins, and followed each along the line through the minima, with closed shells kept unpolarised. Lower electronic states were searched for at both minima's structures, and not at the other points. The points take a looser SCF tolerance than the default, which moved a test's energy by under 0.2 meV. Where the carrier leaves its orbital on the defect, the difference of the two curves is extended as a straight line. Levels have Kumagai and Oba's correction (Phys. Rev. B 89, 195205), and count from that method's own band edges. The ions beyond the cell are added, as a second vibration that a point charge displaces, to the relaxation energies, Huang–Rhys factors, light, barriers and cross-sections. Cross-sections follow Alkauskas, Yan and Van de Walle (Phys. Rev. B 90, 075202), on each method's anharmonic curves. All take HSE06's electron–phonon coupling with the bands within 26 meV of the edge, uncorrected for the cell's charge, and a point charge's Sommerfeld factor at HSE06's harmonic mean mass. That analysis is by our own code. There is no spin–orbit coupling, dispersion term, vibrational entropy or narrowing of the gap by vibrations.", "lab_check": {"result": "This kind missed most of the marks that were set before it was compared with measurements. Only its levels passed. The figures are HSE06's, mostly for Si, Ge and GaN, and no gate oxide or silicon nitride was checked.", "levels": "Passed in HSE06 and DD-r²SCAN, and missed in the other two. 55 of 57 were found, and missed by 0.13 eV on average (10% of the gap), and by up to 0.67. DD-r²SCAN's missed by 0.13, HISS's by 0.18 and r²SCAN's by 0.28. Differences within a host missed by 0.14 eV, which is 90% of their mean size, though those over 0.2 eV had the right sign in 93% of pairs. The only three in oxides (Ga₂O₃ and ZnO) were all about 0.4 eV too shallow (34 to 71% of their depth). HSE06's gaps of GaN and AlN are 8% too narrow, and the other hybrids' 5 to 16% too wide. Oxides' gaps may be further off.", "relaxation_energies": "Missed. 20 were too large by 0.17 eV on average (53% of the measured mean), as an offset and not a factor, and the other hybrids' were larger still. In GaN about 0.07 eV of that comes from how the measured ones are defined. Changes within a host were good to 28%, and those over 0.1 eV had the right sign in 96% of pairs. Ten phonon energies were 37% too low, largely as they leave out the ions beyond the cell.", "light": "Missed. All 16 energies were too low, by 0.45 eV on average (17%; DD-r²SCAN's missed by 12% and HISS's by 11%) and by up to 1.3 in ZnO, though changes over 0.2 eV within a host all had the right sign. Ten widths in GaN were within 11% on average, but their order was unreliable.", "cross_sections": "Missed badly. 30 of 44 got a value. The 16 that release under three times their relaxation energy were off by a median factor of 10, and by up to 10⁵. The other 14 were off by a median factor of about 6,000, and by up to 10¹⁰ or more, nearly all too low, as were all 7 at attractive centres.", "barriers": "Missed. The cross-sections' own had a value for only 11, which missed by 0.02 eV on average, or as much as their size. Of the 16 classical barriers on the curves, 8 were under 0.1 eV, and the rest were 0.12 to 2.3 eV. So a high barrier or a small cross-section here doesn't show that the real capture is slow."}, "known_error": "A random sample, of 69 levels of 25 defects, was repeated in HSE06 in a cell about twice as large, at one k-point. In gaps over 2 eV the levels moved by 0.3% of the gap on average, the relaxation energies by 1.5% of their mean and the barriers by 5% of theirs. In narrower gaps those were 1.3%, 7% and 27%, the last mostly in a few cases. Cross-sections typically moved under twofold, but at worst by over 10⁵ (in Ge). By the later, fuller set of those repeats, about one in nine distances between the minima, and one in seven Huang–Rhys factors, moved by 10% or more. Searching 26 crossings in all coordinates changed their barriers by about 20% of their mean, and lowered 5 by over 0.1 eV. In a small cell, VASP's HSE06 repeated 172 sums of the two relaxation energies to 0.3% of their mean in the wider gaps, and to 0.5% in the narrower. In one more it ended in another electronic state, and was 55% higher. A barrier that rests on an extended curve is rough. Searching 47 defects again, with three times the random moves, found a state that was over 0.1 eV lower at 5 of their 154 stable charges (3%), all in oxides.", "definitions": "Q is the mass-weighted distance along the straight line from the higher charge's minimum (x = 0) to the lower's (x = 1). A charge's relaxation energy is its energy at the other's structure above its own minimum. Its phonon energy is from the cell's curvature along Q about that minimum, and its Huang–Rhys factor counts the phonons in its relaxation. A barrier on the curves is the least classical energy at which the two states meet, with the carrier at its band's edge. Tunnelling or a crossing off the line can make a real activation energy far lower, and a repulsive centre's field adds to it. Marcus's is (released − λ)²/4λ, for the mean relaxation energy λ, where the two are within twofold. A capture is inverted if it releases more than the final charge's relaxation energy. Light's energies are vertical ones, between the level and that band's edge. They're given where they lie in the gap and both charges keep the carrier on the defect, and don't show that it glows. A width is at half height, for a Gaussian. It takes one vibration along the line for all those in the cell, and so is narrower than they would give wherever soft and stiff ones both take part. A cross-section is for direct capture by many phonons alone, into one final structure, and is the coefficient over √(3kT/m), with the density-of-states mass. It leaves out capture through excited or hydrogen-like states, other vibrations, Auger capture and light, so a real one can be far larger. The carrier is taken to be in its band, though many oxides trap holes by themselves. A host's atom between the sites, with an empty site beside it, has sometimes just swung aside by about 1 Å, with its bonds whole. A small v is a vacancy.", "notes_with_values_in_HSE06_unless_they_name_another_method": ["In this host HSE06 traps a hole with no defect, about 0.13 eV from its band's edge. So a defect binds one only by as much as its level is deeper than that.", "Some of these results are doubtful; see the notes after them."], "band_gap_eV": {"HSE06": 5.66, "DD-r²SCAN": 6.82, "HISS": 6.42, "r²SCAN": 4.67}, "level_above_valence_band_eV": {"HSE06": 2.7, "DD-r²SCAN": 3.19, "HISS": 3.04, "r²SCAN": 2.39}, "distance_between_the_minima_u½Å": {"HSE06": 3.1, "DD-r²SCAN": 3.06, "HISS": 3.14, "r²SCAN": 2.93}, "longest_move_of_an_atom_Å": {"HSE06": 0.3, "DD-r²SCAN": 0.3, "HISS": 0.3, "r²SCAN": 0.28}, "part_of_each_relaxation_energy_from_ions_beyond_the_cell_eV": 0.29, "states": [{"charge": 0, "net_spin_μB": 4, "structure_in_HSE06": "One Mn lies on a 6-fold site of Y, with 6 O at 2.02 to 2.38 Å.", "relaxation_energy_eV": {"HSE06": 1.65, "DD-r²SCAN": 1.7, "HISS": 1.82, "r²SCAN": 1.48}, "phonon_energy_meV": {"HSE06": 42, "DD-r²SCAN": 43, "HISS": 44, "r²SCAN": 41}, "Huang_Rhys_factor": {"HSE06": 37.0, "DD-r²SCAN": 37.0, "HISS": 39.0, "r²SCAN": 33.0}}, {"charge": -1, "net_spin_μB": 5, "structure_in_HSE06": "One Mn lies on a 6-fold site of Y, with 6 O at 2.30 Å.", "relaxation_energy_eV": {"HSE06": 1.84, "DD-r²SCAN": 1.93, "HISS": 2.03, "r²SCAN": 1.58}, "phonon_energy_meV": {"HSE06": 33, "DD-r²SCAN": 34, "HISS": 34, "r²SCAN": 32}, "Huang_Rhys_factor": {"HSE06": 51.0, "DD-r²SCAN": 52.0, "HISS": 55.0, "r²SCAN": 44.0}}], "electron_capture": {"reaction": "Mn_Y(0) + e⁻ → Mn_Y(-1)", "centre": "neutral", "energy_released_eV": {"HSE06": 2.96, "DD-r²SCAN": 3.63, "HISS": 3.38, "r²SCAN": 2.29}, "Marcus's_barrier_eV": {"HSE06": 0.21, "DD-r²SCAN": 0.45, "HISS": 0.27, "r²SCAN": 0.09}, "emitted_light_eV": {"HSE06": 1.12, "DD-r²SCAN": 1.7, "HISS": 1.35, "r²SCAN": 0.7}, "its_width_at_0_K_eV": {"HSE06": 0.68, "DD-r²SCAN": 0.71, "HISS": 0.73}, "absorbed_light_that_frees_the_carrier_eV": {"HSE06": 4.61, "DD-r²SCAN": 5.33, "HISS": 5.2, "r²SCAN": 3.77}, "doubts_on_the_cross_section": "The coupling along the line is very weak, as it is where symmetry forbids it, so other vibrations, or a band just past the edge, may carry the capture. In r²SCAN the curves cross close to the minimum at which the coupling was taken, where a coupling that is linear in the move vanishes, so the cross-section may be off tenfold or more, mostly by being too small. With the coupling at Mn_Y(-1) instead, HSE06 gives 1.4e-18 cm², though that coupling may be another orbital's.", "direct_multiphonon_cross_section_at_300_K_cm²": {"HSE06": 1.9e-20, "DD-r²SCAN": 2e-22, "HISS": 5.9e-21, "r²SCAN": 1.3e-19}, "its_range_among_the_hybrids_in_decades": 2.0, "in_HSE06": {"coupling_eV_per_u½Å": 0.0018, "coupling_taken_at": "Mn_Y(0)", "Sommerfeld_factor_at_300_K": 1.0, "coefficient_at_300_K_cm³_per_s": 3.1e-13, "cross_section_cm²": {"150 K": 8.9e-21, "450 K": 4.1e-20}, "its_activation_energy_near_300_K_eV": 0.05}}, "hole_capture": {"reaction": "Mn_Y(-1) + h⁺ → Mn_Y(0)", "centre": "attractive", "energy_released_eV": {"HSE06": 2.7, "DD-r²SCAN": 3.19, "HISS": 3.04, "r²SCAN": 2.39}, "barrier_rests_on_an_extended_curve_in": "HSE06, DD-r²SCAN, HISS and r²SCAN", "barrier_on_the_curves_eV": {"DD-r²SCAN": "0.3 to 0.4, by where the extension begins", "HISS": "0.2 to 0.3, by where the extension begins"}, "Marcus's_barrier_eV": {"HSE06": 0.13, "DD-r²SCAN": 0.26, "HISS": 0.16, "r²SCAN": 0.12}, "emitted_light_eV": {"HSE06": 1.05, "DD-r²SCAN": 1.48, "HISS": 1.23, "r²SCAN": 0.9}, "its_width_at_0_K_eV": {"DD-r²SCAN": 0.53, "HISS": 0.54}, "absorbed_light_that_frees_the_carrier_eV": {"HSE06": 4.54, "DD-r²SCAN": 5.12, "HISS": 5.07, "r²SCAN": 3.97}, "doubts_on_the_cross_section": "An attractive centre often captures much faster through its hydrogen-like states.", "direct_multiphonon_cross_section_at_300_K_cm²": {"HSE06": 4.9e-17, "r²SCAN": 1e-16}, "in_HSE06": {"coupling_eV_per_u½Å": 0.0017, "coupling_taken_at": "Mn_Y(0)", "Sommerfeld_factor_at_300_K": 20.0, "coefficient_at_300_K_cm³_per_s": 3.4e-10, "cross_section_cm²": {"150 K": 2.5e-17, "450 K": 8.5e-17}, "its_activation_energy_near_300_K_eV": 0.04}}, "agreement_between_methods": {"the_level_lies": {"in the gap's lower half": "HSE06, DD-r²SCAN and HISS", "in the gap's upper half": "r²SCAN"}, "the_lower_barrier_on_the_curves_is": {"neither, within 0.05 eV or both too high": "HSE06 and r²SCAN"}, "the_electron's_capture_is": {"inverted": "HSE06, DD-r²SCAN, HISS and r²SCAN"}, "the_hole's_capture_is": {"inverted": "HSE06, DD-r²SCAN, HISS and r²SCAN"}, "range_of_λ_among_the_hybrids_as_percent_of_its_mean": 10}, "atoms_in_HSE06": {"orbital_that_takes_the_carrier": "By Löwdin's projections at x = 0.5 and one k-point, which can make like atoms differ, it has 48% on Mn1 (mostly d), 11% on O1 (mostly p), 11% on O2 (mostly p), 11% on O4 (mostly p) and 11% on O3 (mostly p), and 0% on the half of the atoms that is furthest from the defect.", "bonds_and_near_distances_that_change_most_Å_from_0_to_-1": ["O2–Mn1 2.020 → 2.299", "O1–Mn1 2.020 → 2.299", "O3–Mn1 2.020 → 2.299", "O4–Mn1 2.020 → 2.299", "Y2–O1 2.353 → 2.228", "O2–Y1 2.353 → 2.228"], "columns": "atom | place at x = 0, in Å from the defect's middle | move to x = 1, in Å | moments at x = 0 and 1, in μB | Bader charges likewise", "nearest_atoms": ["Mn1 | 0.00 0.00 0.00 | 0.00 0.00 0.00 | 3.79 4.62 | 1.85 1.52", "O1 | 0.87 -1.34 1.24 | 0.18 -0.16 0.16 | 0.01 0.04 | -1.41 -1.48", "O2 | -0.87 1.34 -1.24 | -0.18 0.16 -0.16 | 0.01 0.04 | -1.41 -1.48", "O3 | -1.30 -1.29 -0.86 | -0.20 -0.10 -0.19 | 0.01 0.04 | -1.41 -1.48", "O4 | 1.30 1.29 0.86 | 0.20 0.10 0.19 | 0.01 0.04 | -1.41 -1.48", "O5 | -1.44 1.08 1.55 | 0.05 -0.03 -0.06 | 0.06 0.04 | -1.46 -1.48", "O6 | 1.45 -1.08 -1.56 | -0.05 0.03 0.06 | 0.06 0.04 | -1.46 -1.48", "Y1 | -2.62 2.26 0.04 | 0.01 0.01 -0.04 | 0.01 0.01 | 2.23 2.23", "Y2 | 2.62 -2.26 -0.04 | -0.01 -0.01 0.04 | 0.01 0.01 | 2.23 2.23"]}, "curves_in_HSE06": {"columns": "x | Q in u½Å | the cell's energy in eV above its own minimum, of Mn_Y(0) | of Mn_Y(-1). Brackets mark a point that the curve leaves out, as one charge's electrons are changing their state there or before it, and a dash one that wasn't obtained.", "points": ["-0.95 | -2.93 | 2.642 | –", "-0.73 | -2.27 | 1.436 | –", "-0.51 | -1.58 | 0.633 | (3.774)", "-0.29 | -0.89 | 0.182 | 2.710", "0.00 | 0.00 | 0.000 | 1.547", "0.25 | 0.77 | 0.112 | 0.821", "0.50 | 1.55 | 0.409 | 0.343", "0.75 | 2.32 | 0.839 | 0.081", "1.00 | 3.10 | (1.359) | 0.000", "1.32 | 4.10 | (1.869) | 0.120", "1.73 | 5.37 | – | 0.568", "2.19 | 6.77 | – | 1.364", "2.70 | 8.38 | – | 2.561"]}, "repeats": {"HSE06_in_80_sites_at_one_k_point": {"level_above_valence_band_eV": 2.68, "distance_u½Å": 2.89, "relaxation_energies_eV": [1.63, 1.83], "barriers_eV": {"electron": 0.2}}}, "host_crystal": {"primitive_cell_Å": ["5.3045 5.3045 5.3045", "5.3045 -5.3045 -5.3045", "-5.3045 5.3045 -5.3045"], "supercell_matrix": [[-1, 1, 0], [0, -1, 1], [1, 2, 1]], "nearest_image_Å": 15, "means_over_directions_in_r²SCAN": {"optical_permittivity": 3.75, "static_permittivity": 12.8, "mean_longitudinal_optical_phonon_meV": 74}, "masses_of_one_band_and_valley_in_HSE06": {"electron": {"density_of_states": 0.52, "harmonic_mean": 0.52}, "hole": {"density_of_states": 2.9, "harmonic_mean": 2.5}}}, "notes_on_the_results": {"notes_with_values_in_HSE06_unless_they_name_another_method": ["In HSE06 and r²SCAN the carrier changes its orbital on the defect between the minima. The curves keep to one orbital, so barriers beyond that change are less sure."]}, "run_times": ["HSE06 relaxation and search for lower electronic states in our DFT code, 3 runs (160 atoms): 37 to 42 s each on one H100.", "HSE06 in our DFT code: both charges' relaxations, the points of both curves, and the searches for lower electronic states, 2 runs (80 to 160 atoms): 128 to 313 s each on one H100.", "HSE06 relaxation of the perfect supercell, and band edges in the primitive cell, in our DFT code, 2 runs (80 to 160 atoms): 16 to 20 s each on one H200.", "HSE06 electron–phonon couplings with the band edges in our DFT code (160 atoms): 362 s on one H100.", "DD-r²SCAN in our DFT code: both charges' relaxations, the points of both curves, and the searches for lower electronic states (160 atoms): 391 s on one H100.", "DD-r²SCAN relaxation of the perfect supercell, and band edges in the primitive cell, in our DFT code (160 atoms): 20 s on one H200.", "HISS in our DFT code: both charges' relaxations, the points of both curves, and the searches for lower electronic states (160 atoms): 342 s on one H100.", "HISS relaxation of the perfect supercell, and band edges in the primitive cell, in our DFT code (160 atoms): 37 s on one H200.", "r²SCAN in our DFT code: both charges' relaxations, the points of both curves, and the searches for lower electronic states (160 atoms): 2,035 s on 32 vCPUs (AMD EPYC 9755).", "r²SCAN relaxation of the perfect supercell, and band edges in the primitive cell, in our DFT code (160 atoms): 18 s on 32 vCPUs (AMD EPYC)."]}